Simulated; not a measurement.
{"formula": "FeRh4Si2", "space_group": "R-3m", "property": "surface energy and work function", "of": {"face": "(0 0 0 1)", "termination": "Rh, with Si at 0.75 Å beneath it as cut"}, "method": {"name": "r²SCAN on a slab", "program": "dft", "known_error": "In our r²SCAN tests on four faces of Fe and Ni, work functions were 0.25 to 1.0 eV too low, and Fe's mean surface energy matched measurement; other magnets' are untested."}, "notes": ["The slab was started in the crystal's magnetic order, and no other was tried at the face.", "The surface stress is rough: in our test on one face of a metal, it went from 0.8 to 1.9 N/m with the mesh and the thickness.", "The moments are sizes, for each element's outermost atoms, however deep those lie. Each is within a sphere whose radius is about 0.4 of its atom's shortest bond, so a change in that bond at the face changes the value by that alone.", "The cut breaks 20.9 Rh–Rh (2.87 Å) and 14.0 Rh–Si (2.40 Å) bonds per nm², for the two new faces together.", "The slab is bare and stoichiometric. A learned potential (PET-OMat) chose its cut and starting positions, from which r²SCAN relaxed it. A reconstruction may have been missed, and no other thickness was tried.", "The remaining notes are on the crystal's structure and ground state.", "r²SCAN can give a metal moments that are too large, or that the real one lacks, and can choose the wrong order."], "caution": "The crystal's structure or ground state is in some doubt; see the notes after the results.", "values": {"surface_energy_J_per_m2": 1.85, "work_function_eV": 4.34, "tensile_surface_stress_averaged_over_directions_N_per_m": 0.5, "outer_atoms_move_out_from_slab_middle_A": {"Rh": -0.09}, "moment_within_spheres_of_topmost_atoms_μB": {"Rh": 0.39, "Fe": 3.31}, "their_moment_within_spheres_in_the_crystal_μB": {"Rh": 0.16, "Fe": 3.29}}, "structure": {"cell": {"a": 4.066, "c": 19.99}, "sites": [["Fe", "3a", 0, 0, 0], ["Rh", "6c", 0, 0, 0.1255], ["Rh", "6c", 0, 0, 0.3753], ["Si", "6c", 0, 0, 0.2455]], "relaxed_in": "r²SCAN", "starting_structure": "a calculated one from the Alexandria database", "slab": {"atoms": 14, "thickness_A": 13.3, "surface_cell": {"a": 4.07, "b": 4.07, "gamma": 120.0}}}, "ground_state": {"method": "r²SCAN", "program": "dft", "energy_above_hull_meV_per_atom": 0, "magnetic_order": "ferromagnetic", "kind_of_order_is_decided_in_this_method": false}, "notes_on_the_results": {"notes": ["The remaining notes are on the crystal's structure and ground state.", "The magnetic order is undecided, since the lowest states are too close to rank with confidence."]}, "run_times": {"this_property": ["The learned potential PET-OMat, first guess at the structure, which DFT may not use (7 atoms): 8 s on 4 vCPUs (Intel Xeon).", "The learned potential PET-OMat, screening and relaxations of candidate slabs, 3 runs (at most 96 atoms): from 37 s (1 face) to 3.0 min (14 faces) on 16 vCPUs, summing to 4.4 min.", "r²SCAN relaxation in a fixed cell (14 atoms, 81 k-points, spin-polarised, cell with vacuum, 4 steps): 32 s on 4 vCPUs (Intel Xeon 6975P-C).", "r²SCAN relaxation in a fixed cell, 3 runs (spin-polarised, cell with vacuum): from 94 s (21 atoms, 81 k-points, 5 steps) to 7.0 min (56 atoms, 30 k-points, 5 steps) on 16 vCPUs (Intel Xeon), summing to 13 min.", "r²SCAN single point, 2 runs (spin-polarised): 35 s (14 atoms, 196 k-points, cell with vacuum) and 65 s (7 atoms, 1,960 k-points) on 4 vCPUs (Intel Xeon 6975P-C).", "r²SCAN single point, 6 runs (spin-polarised): from 33 s (7 atoms, 2,128 k-points) to 3.8 min (28 atoms, 112 k-points, cell with vacuum) on 16 vCPUs, summing to 14 min.", "Together these used 8.4 vCPU-hours.", "These runs were for 4 cuts of its faces together."]}}